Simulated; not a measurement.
{"formula": "CaMnRhAs2", "space_group": "I-4m2", "property": "orbital make-up of the electronic states", "method": {"name": "r²SCAN, with Löwdin's projections of the states", "program": "our DFT code", "known_error": "In our tests on 61 crystals, our DFT code and VASP agreed within 0.05 eV on a centre and 1 point on a share nine times in ten, but another choice of orbitals often changes a share by 10 to 60% of itself, and typically moves a centre by 0.1 eV, or by 0.3 for an early metal's d and 0.7 for a metal's p."}, "notes": ["Our DFT code projects the states on free atoms' orbitals, made orthogonal by Löwdin's method, and our own script averages over energy, so counts and shares are approximate.", "A shell's centre is the mean energy of the middle 80% of its filled states, over all its element's atoms, and its marks are the means around their 10% and 90% points. Its count includes its share of the bonds, so a formally empty shell has one too.", "Energies are from the Fermi level, and states are counted down to −12 eV, or −17 for As 4s and As 4p. A shell may have gaps between its marks, so its centre is a mean and needn't be a level. Weight in a distant band can pull a mark far out, and the centre too.", "Densities of states are of both spins, and are converged to about 5%, except beside narrow peaks and in dips. Those at the Fermi level are averaged over about 0.1 eV, so beside a steep edge they take in its tail.", "The rest of the states lies in shells that aren't named, such as most elements' outer s, or in no orbital, as between the atoms. Most metals' empty p shells aren't projected on, so their neighbours' counts and shares take in part of that weight.", "The empty d shell of Ca is projected on for the shares, and not for the counts.", "The d shell of Ca is wide enough to take in part of the neighbours' states, so its weight at the Fermi level can be too high.", "The remaining notes are on the crystal's structure and ground state.", "r²SCAN can give a metal moments that are too large, or that the real one lacks, and can choose the wrong order."], "caution": "The crystal's structure or ground state is in some doubt; see the notes after the results.", "structure": {"cell": {"a": 4.016, "c": 11.608}, "sites": [["Ca", "2a", 0, 0, 0], ["Mn", "2c", 0, 0.5, 0.25], ["Rh", "2d", 0, 0.5, 0.75], ["As", "4e", 0, 0, 0.3765]], "relaxed_in": "r²SCAN", "starting_structure": "a calculated one from the Alexandria database"}, "values": {"filled_shells": {"Mn 3d": {"electrons_per_atom": 5.6, "centre_eV": -3.16, "lower_mark_eV": -5.0, "upper_mark_eV": -1.2}, "Rh 4d": {"electrons_per_atom": 8.4, "centre_eV": -2.91, "lower_mark_eV": -5.1, "upper_mark_eV": -0.9}, "As 4s": {"electrons_per_atom": 1.7, "centre_eV": -11.8, "lower_mark_eV": -12.8, "upper_mark_eV": -6.4}, "As 4p": {"electrons_per_atom": 4.0, "centre_eV": -4.02, "lower_mark_eV": -5.9, "upper_mark_eV": -1.0}}, "states_at_the_fermi_level_per_eV_per_atom": 0.41, "mean_states_per_eV_per_atom_in_ranges_from_the_fermi_level": {"−1.5 to 0 eV": 0.52, "−0.3 to 0 eV": 0.44, "0 to 0.3 eV": 0.45, "0 to 1.5 eV": 0.53}, "shares_at_the_fermi_level_percent": {"As 4p": 32, "Rh 4d": 31, "Mn 3d": 17, "Ca 3d": 9, "As 4s": 4, "the rest": 7}, "states_at_the_fermi_level_per_eV_per_atom_of_its_element": {"Ca 3d": 0.19, "Mn 3d": 0.35, "Rh 4d": 0.63, "As 4s": 0.038, "As 4p": 0.33}}, "ground_state": {"method": "r²SCAN", "program": "our DFT code", "energy_above_hull_meV_per_atom": 97, "magnetic_order": "antiferromagnetic"}, "notes_on_the_results": {"notes": ["Within 1.5 eV of the Fermi level the density of states, per eV and atom and averaged over about 0.1 eV, is highest (0.79) at the upper end of that range. Within 1.5 eV of the Fermi level it is lowest (0.38) at +0.95 eV.", "The remaining notes are on the crystal's structure and ground state.", "In its magnetic order, a distortion strains the crystal by up to 0.4% and shifts atoms by up to 0.02 Å, which is averaged out in the structure that is given."]}, "run_times": {"this_property": ["Our DFT code, r²SCAN single point with density of states, 2 runs (10 atoms, 405 k-points, 2,601-point k-mesh for the density of states, spin-polarised): 2.3 to 2.4 min each on 16 vCPUs (AMD EPYC).", "Of these, the runs added for the analysis of the shells (methods run: r²SCAN) used 38 vCPU-minutes.", "Of these, the runs added for the analysis of the Fermi level (methods run: r²SCAN) used 37 vCPU-minutes.", "A calculation may also rest on runs that weren't added for it."]}}